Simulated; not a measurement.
{"formula": "Ca3Pd2Ag", "space_group": "P4/mmm", "property": "optical response and colour of a metal", "method": {"name": "r²SCAN", "program": "dft", "known_error": "In our tests on 21 metals, its reflectance near 633 nm missed the measured one by 4 percentage points in the median, but by 19 to 28 in copper, TiN and AuAl₂, and in an earlier test by 38 in VN."}, "notes": ["The spectrum is that of independent particles, without local fields or spin–orbit coupling. The free electrons' damping isn't calculated, but taken as 0.1 eV. The transitions between bands are smeared by 0.1 eV, and their lifetimes, which would smooth peaks and dips, are left out.", "A reflectance is a flat surface's at normal incidence, and the colour is that of its mirror reflection in daylight. They and ε are means over polarisations. The film is free-standing and has that mean ε, and the sunlight is AM1.5G. The sphere is far smaller than the wavelength, and a value for a range is a mean over photon energy.", "The lowest plasmon is taken as the first energy at which ε₁ rises through zero with an ε₂ under 2, or under 5 if that zero is sharp. The strongest peak of energy loss can lie far higher. Over 8 eV ε₁ often grazes zero, so the plasmon can be many eV wide, and another zero could have counted. Its energy hasn't been tested against measurement."], "values": {"unscreened_plasma_energy_of_free_electrons_eV": 5.08, "least_unscreened_plasma_energy_over_polarisations_eV": 4.86, "polarisation_of_plasmon_and_onset": "none, as they are those of the mean ε", "lowest_plasmon_eV": 10.09, "interband_onset_eV": null, "reflectance_percent": {"450 nm": 56, "550 nm": 67, "633 nm": 78, "650 nm": 79}, "permittivity_at_633_nm": {"ε1": -12, "ε2": 6.6}, "interband_ε2": {"0.5 eV": 20, "0.75 eV": 28, "1 eV": 50, "1.25 eV": 38, "1.5 eV": 16, "2 eV": 5.9, "3 eV": 3.9, "5 eV": 3.8}, "plasmonic_quality_−ε1/ε2_at_633_nm": 1.8, "colour_CIELAB": {"L*": 86, "a*": 5, "b*": 11, "C*": 12}, "sunlight_absorbed_by_an_opaque_piece_percent": 29, "daylight_through_a_10_nm_film_percent": 50, "width_of_hyperbolic_range_eV": 0.0, "absorption_of_a_small_sphere_in_water_um2_per_um3": {"400 to 700 nm": 42, "700 to 1350 nm": 3.3}, "mean_interband_ε2_from_800_to_2500_nm": 33}, "structure": {"cell": {"a": 3.56, "c": 10.734}, "sites": [["Ca", "1a", 0, 0, 0], ["Ca", "2g", 0, 0, 0.3183], ["Pd", "2h", 0.5, 0.5, 0.1606], ["Ag", "1d", 0.5, 0.5, 0.5]], "relaxed_in": "r²SCAN", "starting_structure": "a calculated one from the Alexandria database"}, "ground_state": {"method": "r²SCAN", "program": "dft", "energy_above_hull_meV_per_atom": 20, "magnetic_order": "none"}, "notes_on_the_results": {"notes": ["The free electrons' plasma energy is 5.08 eV (5.2 across c and 4.9 along c). The mean ε₁ first rises through zero at 0.88 eV, but with an ε₂ of 40 that is too damped to count as a plasmon. The lowest zero that is sharp, or has little loss, is the plasmon at 10.09 eV.", "Up to 8 eV, the mean ε₂ of the transitions between bands has local peaks of 58 at 1.1 eV and 4.9 at 6.1 eV. It is already over 1 at 0.3 eV, the lowest energy that is looked at, so no onset is given. A clear window, in which it stays under 1 just above the plasmon, is looked for only where the plasmon lies under 5 eV.", "At 633 nm, depending on the polarisation, it reflects 79% across c and 77% along c, a contrast of 2 points.", "Between 0.5 and 5 eV, a small sphere of it in water absorbs with its most prominent peak at 3.40 eV, where its cross-section for each volume is 80 μm² per μm³ and ε is −2.1 + 3.3i for the polarisation that absorbs most. The sphere's plasmon needs ε₁ near −3.5 and a small ε₂.", "From 6.12 eV to 6.42 eV, ε₁ is negative for one polarisation and positive for another, and that is the widest of several such stretches. But to count as hyperbolic it has to be larger in size than ε₂ in both, and no such range is 0.05 eV wide. Within that stretch it comes nearest at 6.20 eV, where ε is 0.36 + 4.7i across c and −0.39 + 5.0i along c."]}, "run_times": {"this_property": ["r²SCAN single point with independent-particle optics (6 atoms, 432 k-points, 108 bands, k·p interpolation between the k-points): 53 s on 4 vCPUs (AMD EPYC)."]}}